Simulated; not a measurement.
{"formula": "Rh5Ga2P", "space_group": "Pbam", "property": "optical response and colour of a metal", "method": {"name": "r²SCAN", "program": "dft", "known_error": "In our tests on 21 metals, its reflectance near 633 nm missed the measured one by 4 percentage points in the median, but by 19 to 28 in copper, TiN and AuAl₂, and in an earlier test by 38 in VN."}, "notes": ["The spectrum is that of independent particles, without local fields or spin–orbit coupling. The free electrons' damping isn't calculated, but taken as 0.1 eV. The transitions between bands are smeared by 0.1 eV, and their lifetimes, which would smooth peaks and dips, are left out.", "A reflectance is a flat surface's at normal incidence, and the colour is that of its mirror reflection in daylight. They and ε are means over polarisations. The film is free-standing and has that mean ε, and the sunlight is AM1.5G. The sphere is far smaller than the wavelength, and a value for a range is a mean over photon energy.", "The lowest plasmon is taken as the first energy at which ε₁ rises through zero with an ε₂ under 2, or under 5 if that zero is sharp. The strongest peak of energy loss can lie far higher. Over 8 eV ε₁ often grazes zero, so the plasmon can be many eV wide, and another zero could have counted. Its energy hasn't been tested against measurement."], "values": {"unscreened_plasma_energy_of_free_electrons_eV": 2.86, "least_unscreened_plasma_energy_over_polarisations_eV": 2.32, "polarisation_of_plasmon_and_onset": "along c", "lowest_plasmon_eV": 20.63, "interband_onset_eV": null, "reflectance_percent": {"450 nm": 54, "550 nm": 58, "633 nm": 56, "650 nm": 56}, "permittivity_at_633_nm": {"ε1": 2.1, "ε2": 26}, "interband_ε2": {"0.5 eV": 67, "0.75 eV": 45, "1 eV": 39, "1.25 eV": 34, "1.5 eV": 30, "2 eV": 26, "3 eV": 13, "5 eV": 8.7}, "colour_CIELAB": {"L*": 80, "a*": -2, "b*": 3, "C*": 3}, "sunlight_absorbed_by_an_opaque_piece_percent": 42, "daylight_through_a_10_nm_film_percent": 19, "width_of_hyperbolic_range_eV": 0.0, "absorption_of_a_small_sphere_in_water_um2_per_um3": {"400 to 700 nm": 15, "700 to 1350 nm": 4.3}, "mean_interband_ε2_from_800_to_2500_nm": 40}, "structure": {"cell": {"a": 5.507, "b": 10.024, "c": 3.926}, "sites": [["Rh", "2a", 0, 0, 0], ["Rh", "4g", 0.1317, 0.2826, 0], ["Rh", "4h", 0.166, 0.598, 0.5], ["Ga", "4h", 0.1054, 0.8476, 0.5], ["P", "2c", 0, 0.5, 0]], "relaxed_in": "r²SCAN", "starting_structure": "a calculated one from the Open Quantum Materials Database"}, "ground_state": {"method": "r²SCAN", "program": "dft", "energy_above_hull_meV_per_atom": 28, "magnetic_order": "none"}, "notes_on_the_results": {"notes": ["The free electrons' plasma energy is 2.86 eV (2.8 along a, 2.3 along b and 3.4 along c). The plasmon is given for light polarised along c, where the crystal conducts best. That polarisation's ε₁ first rises through zero at 0.87 eV, but with an ε₂ of 35 that is too damped to count as a plasmon. The lowest zero that is sharp, or has little loss, is the plasmon at 20.63 eV.", "For light polarised along c, the ε₂ of the transitions between bands is already over 1 at 0.3 eV, the lowest energy that is looked at, so no onset is given. A clear window, in which it stays under 1 just above the plasmon, is looked for only where the plasmon lies under 5 eV.", "At 633 nm, depending on the polarisation, it reflects 52% along a, 57% along b and 60% along c, a contrast of 7 points by the unrounded values.", "The absorption of a small sphere of it in water has no strong, clear peak between 0.5 and 5 eV, but rises to 47 μm² per μm³ by 5 eV. The sphere's plasmon needs ε₁ near −3.5 and a small ε₂.", "From 5.39 eV to 8 eV, the highest that is looked at, ε₁ is negative for one polarisation and positive for another, and that is the widest of several such stretches. But to count as hyperbolic it has to be larger in size than ε₂ in both, and no such range is 0.05 eV wide. Within that stretch it comes nearest at 6.56 eV, where ε is 1.4 + 6.2i along a, 0.17 + 7.3i along b and −1.2 + 6.6i along c."]}, "run_times": {"this_property": ["r²SCAN single point with independent-particle optics (16 atoms, 288 k-points, 144-point k-mesh for the optics, 236 bands, k·p interpolation between the k-points): 2.7 min on 4 vCPUs (AMD EPYC)."]}}